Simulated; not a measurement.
{"formula": "BaOs2O8", "space_group": "C2/m", "property": "magnetic ordering temperature, exchange couplings and magnons", "method": {"name": "r²SCAN linear response, with a classical Monte Carlo", "program": "The DFT code and UppASD 6.0.2", "known_error": "On insulators it came within a fifth of the measured ordering temperature for 10 of 16 in our first test, but within a quarter for only 3 of 11 in a second, where it gave 0.5 to 5 times the measured one."}, "notes": ["The spins are turned slightly, with all the electrons free to relax, and the energy is mapped on E = −Σ J e·e over pairs of unit vectors, so a positive J favours parallel spins.", "The magnons are from linear spin-wave theory without anisotropy.", "The response is on a k-mesh of 100 points, with 232 empty bands and a smearing of 0.05 eV.", "Moments on 4d and 5d elements, here Os, often shrink when they're turned far, which this model leaves out. Of the insulators on which we first tested this response against measurement, only one had such spins.", "The Curie–Weiss temperature is much rougher than an ordering temperature, and can have the wrong sign where couplings compete.", "A coupling's neighbours are the number of such pairs that an atom of its first site has, on average.", "With the same couplings, quantum spins S would have mean-field and Curie–Weiss temperatures (S + 1)/S times as large as these classical ones.", "The values leave out spin–orbit coupling.", "The remaining notes are on the crystal's structure and ground state.", "r²SCAN+rVV10 can choose the wrong magnetic order, or give one to a crystal that really has none."], "caution": "Some of these results are doubtful; see the notes after them.", "values": {"neel_temperature_K": 27, "mean_field_temperature_K": 47, "curie_weiss_temperature_K": -51, "model_keeps_the_order": true, "magnon_bandwidth_meV": 33, "fastest_magnon_speed_km_per_s": 15, "slowest_magnon_speed_km_per_s": 4.0, "mean_spins_with_what_they_induce_μB": {"Os": 0.9}, "chief_couplings": [{"pair": "Os–Os", "distance_Å": 3.97, "neighbours": 1, "spins": "parallel", "J_meV": 0.03}, {"pair": "Os–Os", "distance_Å": 4.07, "neighbours": 2, "spins": "opposed", "J_meV": -3.34}, {"pair": "Os–Os", "distance_Å": 4.64, "neighbours": 2, "spins": "opposed", "J_meV": -0.78}, {"pair": "Os–Os", "distance_Å": 4.97, "neighbours": 2, "spins": "parallel", "J_meV": 0.32}, {"pair": "Os–Os", "distance_Å": 5.58, "neighbours": 1, "spins": "opposed", "J_meV": -4.31}, {"pair": "Os–Os", "distance_Å": 5.7, "neighbours": 2, "spins": "parallel", "J_meV": -0.81}, {"pair": "Os–Os", "distance_Å": 7.49, "neighbours": 4, "spins": "parallel", "J_meV": 0.08}]}, "structure": {"cell": {"a": 13.538, "b": 5.701, "c": 4.635, "beta": 108.01}, "sites": [["Ba", "2a", 0, 0, 0], ["Os", "4i", 0.3479, 0, 0.4338], ["O", "4i", 0.2154, 0, 0.2447], ["O", "4i", 0.391, 0, 0.8296], ["O", "8j", 0.1044, 0.2335, 0.6477]], "relaxed_in": "r²SCAN+rVV10", "starting_structure": "a calculated one, made by putting other elements into a structure from the Materials Project or the Crystallography Open Database and relaxing it with the learned potential PET-OMat"}, "ground_state": {"method": "r²SCAN+rVV10", "program": "dft", "energy_above_hull_meV_per_atom": 56, "magnetic_order": "antiferromagnetic"}, "notes_on_the_results": {"notes": ["In this calculation it is an insulator, with a gap of 0.35 eV. That is judged on a k-mesh, between whose points so narrow a gap may close.", "All of one atom's couplings add up to: Os +12.1 meV. In such a sum each counts as positive where it favours this order. The model fades them out between 7 and 14 Å, and each sum is of the faded ones, though the chief couplings are given whole. In the model, parallel spins lie 13 meV per spin above this order, with the structure held.", "In the model this order is stable against every small turn, so no spiral, canting or other order lies lower.", "In our tests this response put near neighbours' couplings up to about 4 meV too far in favour of the order that it started from. With couplings as weak as these, that can decide whether the order is stable, and raise its temperature and its magnons' energies and speeds.", "The remaining notes are on the crystal's structure and ground state.", "The crystal's relaxation began in space group P-3m1 with 11 atoms in the primitive cell, and didn't keep that symmetry.", "In r²SCAN+rVV10, a gap as narrow as this crystal's is often half the real one, or less."]}, "run_times": {"this_property": ["r²SCAN single point (22 atoms, 50 k-points, spin-polarised, light settings): 12 s on 16 vCPUs (Intel Xeon).", "r²SCAN single point with exchange couplings (22 atoms, 100 k-points, spin-polarised): 13 min on 16 vCPUs (Intel Xeon).", "UppASD, classical Heisenberg Monte Carlo temperature scan with the model's ground state and spin waves (4 spins and 274 couplings per cell, supercells of some thousands of spins): 19 s on 16 vCPUs (AMD EPYC).", "Together these used 3.7 vCPU-hours."]}}